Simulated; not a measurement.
{"formula": "TiW", "space_group": "Fd-3m", "property": "a calculation that gave no result", "of": {"calculation": "the phonons' Boltzmann equation", "settings": {"functional": "r2SCAN", "temperature": 300, "grain": 100}}, "method": {"name": "the phonons' Boltzmann equation, for the crystal as relaxed in r²SCAN", "program": "dft"}, "notes": ["The remaining notes are on the crystal's structure and ground state.", "r²SCAN can give a metal moments that are too large, or that the real one lacks, and can choose the wrong order."], "structure": {"origin_choice": 2, "cell": {"a": 6.366}, "sites": [["Ti", "8a", 0.125, 0.125, 0.125], ["W", "8b", 0.375, 0.375, 0.375]], "relaxed_in": "r²SCAN", "starting_structure": "an ordered model of a disordered alloy, made by putting other elements into a structure from the Materials Project or the Crystallography Open Database and relaxing it with the learned potential PET-OMat"}, "ground_state": {"method": "r²SCAN", "program": "dft", "energy_above_hull_meV_per_atom": 36, "magnetic_order": "ferromagnetic"}, "notes_on_the_results": {"notes": ["The conductivity isn't settled, since in 9 of the 36 pairs of displaced supercells the electrons settled with other magnetic moments than the crystal's at rest. The supercells have other k-points and another smearing than the ground state, which can change a metal's moments too."]}, "run_times": {"this_calculation": ["Drawing of randomly displaced supercells: 1 s on 4 vCPUs (Intel Xeon).", "r²SCAN single point, 76 runs (spin-polarised): from 23 s (16 atoms, 4×4×4 k-mesh) to 3.3 min (32 atoms, 96 k-points) on 16 vCPUs, summing to 75 min.", "Together these used 20 vCPU-hours."]}}